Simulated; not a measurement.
{"formula": "Ba2Ta2O7", "space_group": "Cmcm", "property": "band gap", "method": {"name": "HSE06, without phonons or spin–orbit coupling, but for the values that name the coupling", "program": "our DFT code", "known_error": "In our tests on 35 oxides of early transition metals to which it gave over 4 eV, HSE06's gap was always wider than the measured one, mostly an edge of absorption, by 1.0 eV on average."}, "notes": ["The change that spin–orbit coupling makes to the gap is from HSE06 made self-consistent with it."], "caution": "The crystal's structure or ground state is in some doubt; see the notes after the results.", "structure": {"cell": {"a": 4.042, "b": 27.36, "c": 5.882}, "sites": [["Ba", "4c", 0, 0.2963, 0.25], ["Ba", "4c", 0, 0.5528, 0.25], ["Ta", "4c", 0, 0.1615, 0.25], ["Ta", "4c", 0, 0.9436, 0.25], ["O", "4a", 0, 0, 0], ["O", "4c", 0, 0.4501, 0.25], ["O", "4c", 0, 0.6519, 0.25], ["O", "8f", 0, 0.1012, 0.5023], ["O", "8f", 0, 0.2071, 0.0219]], "relaxed_in": "r²SCAN", "starting_structure": "a calculated one from the Materials Project"}, "values": {"band_gap_eV": 4.42, "gap_type": "direct", "valence_top_at": "Γ", "conduction_bottom_at": "Γ", "least_direct_gap_eV": 4.42, "band_gap_with_spin_orbit_eV": 4.35, "least_direct_gap_with_spin_orbit_eV": 4.35}, "ground_state": {"method": "r²SCAN", "program": "our DFT code", "energy_above_hull_meV_per_atom": 14, "band_gap_eV": 3.46, "band_gap_with_spin_orbit_eV": 3.38, "magnetic_order": "none"}, "notes_on_the_results": {"notes": ["The remaining notes are on the crystal's structure and ground state.", "Only estimates put some other structures of this formula higher, so one may still be lower. They rest partly on a stored DFT result in VASP's r²SCAN, shifted by a fit to the scale of our DFT code's r²SCAN, and partly on a structure that a learned potential relaxed, and DFT didn't."]}, "run_times": {"this_property": ["Our DFT code, HSE06 single point with band energies (22 atoms, 36 k-points, bands at 3 k-points): 70 s on 16 vCPUs (AMD EPYC).", "Our DFT code, HSE06 single point (22 atoms, 15 k-points): 47 s on 16 vCPUs (Intel Xeon).", "Our DFT code, HSE06+SOC single point (22 atoms, 15 k-points): 3.0 min on 16 vCPUs (AMD EPYC).", "Together these used 79 vCPU-minutes."]}}